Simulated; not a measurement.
{"series": "adsorption of a growth species, as the reaction changes (crystal: InP; face: (001)-2×4 with mixed dimers; cover: none)", "what_changes": "the reaction", "about": "These values are gathered from the members' own records, and the series may have further members that aren't given here. A pair of members is compared in the methods that have both. The methods disagree on it if two put it in opposite orders, each by more than any stated margin, and it's otherwise too close to tell if one is within that margin. Signs are counted likewise. A percentage is null where the mean size is within the margin. Agreement between methods doesn't show that they're right.", "quantities": [{"quantity": "the adsorption energy, in eV", "methods_and_checks": ["Plane-wave PAW DFT on slabs in VASP 6.6.1, with no zero-point terms. A learned potential proposed the structures, r²SCAN+rVV10 converged them, and any other method is a single point on those. This sort of step hasn't been checked against measurements. Where 17 of our saddles' energies from the gas were set against experiments, mostly for small molecules on silicon and metals, r²SCAN+rVV10 was off by 0.38 eV on average (70% of their mean size), and too low in 16. On the same structures the error was 0.30 eV (55%) in rev-vdW-DF2, 0.28 eV (51%) in RPBE. These checks, and any counts of repeated searches, are from calculations in our DFT code, another code. On our DFT code's structures for 81 cases, VASP's barriers and energies differed from that code's by a mean 0.016 eV in r²SCAN+rVV10 (1.4% of their mean size), by 0.009 eV or less in HSE06-D3(BJ) and RPBE (under 1%), and by 0.031 eV in rev-vdW-DF2 (3%). In the 38 quickest of 64 cases that were repeated whole, r²SCAN+rVV10's values differed by a median 0.013 eV (1%). But three of those searches ended with another path or site, and had values up to fourfold, or 1.5 eV, apart. RPBE has no dispersion term, so can put a state that dispersion binds, as it does a large adsorbed molecule, far too high. The methods' agreement is therefore also counted without it."], "members": [{"member": "InCl(g) → InCl*", "r²SCAN+rVV10": -1.47, "HSE06-D3(BJ)": -1.55, "rev-vdW-DF2": -1.31, "RPBE": -0.59}, {"member": "Sb₂(g) → Sb₂*", "note": "Its own record lists a doubt. It opens a bond of the surface's as it binds.", "r²SCAN+rVV10": -3.5, "HSE06-D3(BJ)": -3.99, "rev-vdW-DF2": -3.1, "RPBE": -2.36}], "agreement": {"margin": 0.03, "all methods but RPBE": {"on_each_member's_sign": {"agree": 2, "disagree": 0}, "on_each_pair's_order": {"agree": 1, "disagree": 0}}, "all methods": {"on_each_member's_sign": {"agree": 2, "disagree": 0}, "on_each_pair's_order": {"agree": 1, "disagree": 0}}, "HSE06-D3(BJ) against r²SCAN+rVV10": {"on_each_member's_sign": {"agree": 2, "disagree": 0}, "on_each_pair's_order": {"agree": 1, "disagree": 0}, "mean_difference": -0.285, "mean_absolute_difference_as_percent_of_the_mean_size": 11.5, "mean_absolute_difference_in_changes_between_members_as_percent_of_their_mean_size": 20.2}, "rev-vdW-DF2 against r²SCAN+rVV10": {"on_each_member's_sign": {"agree": 2, "disagree": 0}, "on_each_pair's_order": {"agree": 1, "disagree": 0}, "mean_difference": 0.28, "mean_absolute_difference_as_percent_of_the_mean_size": 11.3, "mean_absolute_difference_in_changes_between_members_as_percent_of_their_mean_size": 11.8}, "RPBE against r²SCAN+rVV10": {"on_each_member's_sign": {"agree": 2, "disagree": 0}, "on_each_pair's_order": {"agree": 1, "disagree": 0}, "mean_difference": 1.01, "mean_absolute_difference_as_percent_of_the_mean_size": 40.6, "mean_absolute_difference_in_changes_between_members_as_percent_of_their_mean_size": 12.8}}}]}